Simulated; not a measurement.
{"material": "amorphous C₃₇Si₃₂N₃₁ at 2.604 g/cm³", "family": "covalent amorphous films", "design": {"base": "Si", "second": "C", "second_percent": 37, "third": "N", "third_percent": 31, "fourth": null, "fourth_percent": 0, "packing": 86}, "nominal_atomic_percent": {"C": 37.0, "N": 31.0, "Si": 32.0}, "method": "One cell of this glass, which learned potentials quenched from the melt and DFT then relaxed. One cell's values scatter about the glass's. Springs hindered gas molecules from forming while it was hot, and where there is Si they also hinder any O from bonding to C or H. The density is an input. So fast a quench leaves far more dangling bonds than a real film has, and the composition may really crystallise or unmix. VASP then calculated the cells in r²SCAN+rVV10 at one k-point, without spin. A cell counts as relaxed if no force is over 0.15 eV/Å. A learned potential proposes how the ions follow a strain or a field, and directions in which it slides are pinned. That can leave one cell's modulus a fifth too high. The moduli are Voigt's averages, an upper bound. Neighbours are counted within 0.4 Å of the sum of their covalent radii but not across four-membered rings, and their means are over the atoms other than hydrogen. The mean bond length averages each kind of bond's median, and leaves out bonds to hydrogen. The formation energy is from the elements' crystals and molecules, whose runs had their own cutoff and k-meshes, with no correction. The electrons' responses are plain r²SCAN's. The spectrum is of independent electrons on a finer mesh, with the empty bands raised by HSE06's shift. The index is at 633 nm, from ε∞ in a finite field, with that spectrum's dispersion. A defect's absorption can pull a cell's index below √ε∞.", "check_against_measurements": {"summary": "Against measurements on deposited films, at their measured densities, this method's mean error, and its root-mean-square error in a change, were: Young's modulus 15% high and 31% (9 cases, and 4 with no value); index 31% high and 76% (10 cases, and 7 with no value); dielectric constant κ 4% low and 23% (13 cases, and 1 with no value). Over amorphous materials of all sorts, they were 1% high and 2% for 50 bond lengths, and 1% high and 13% for 53 coordination numbers. The index did no better than predicting no change. No formation energy or thermal conductivity was compared.", "properties": {"Young's modulus": {"bar": "missed, with an error in a change of 31%, against a bar of 22% and 143% for predicting no change", "least_change_taken_as_resolved": "37%"}, "dielectric constant κ": {"bar": "missed, with an error in a change of 23%, against a bar of 15% and 40% for predicting no change", "least_change_taken_as_resolved": "27%"}, "mean bond length": {"bar": "missed, with an error in a change of 2.7% among films, against a bar of 2% and 22% for predicting no change", "least_change_taken_as_resolved": "4%"}, "mean coordination number": {"bar": "missed, with an error in a change of 13% (15% among films), against a bar of 10% and 69% for predicting no change", "least_change_taken_as_resolved": "17%"}}, "failed": {"refractive index": "an error in a change of 76%, against a bar of 3.5% and 18% for predicting no change"}}, "atoms_in_the_cell": {"C": 38, "N": 32, "Si": 33}, "density_g_per_cm3": 2.604, "youngs_modulus_gpa": 216.51, "mean_coordination": 3.34, "mean_bond_length_angstrom": 1.699, "formation_energy_ev_per_atom": -0.283, "pressure_gpa": 0.621, "bulk_modulus_gpa": 155.28, "shear_modulus_gpa": 85.401, "hse06_gap_between_levels_at_gamma_ev": 0.776, "failures": ["It gave no response to a field. Its ε∞ was very uneven or far too large, as a level in the gap can make it, and is left out."], "structure_from_the_learned_potential": {"cubic_cell_side_angstrom": 10.531, "positions_angstrom": {"C": [[9.88, 3.343, 4.05], [4.979, 5.378, 8.614], [5.956, 6.591, 6.714], [8.111, 0.85, 8.282], [7.317, 5.307, 8.331], [6.405, 3.777, 10.014], [7.503, 8.946, 3.974], [10.461, 5.258, 6.094], [8.494, 5.104, 9.09], [0.425, 6.538, 6.831], [9.563, 5.906, 8.786], [7.225, 6.304, 7.306], [4.04, 5.65, 9.617], [4.831, 7.317, 4.54], [2.647, 0.583, 10.332], [7.053, 8.041, 5.137], [5.449, 3.105, 0.217], [1.462, 10.411, 10.404], [4.781, 6.12, 7.386], [3.13, 4.399, 3.855], [8.31, 7.788, 5.677], [6.161, 4.686, 8.916], [3.45, 6.473, 7.108], [3.489, 7.672, 4.905], [2.641, 5.195, 3.052], [4.054, 3.367, 0.154], [0.058, 0.753, 1.996], [0.222, 0.012, 0.721], [8.442, 6.924, 6.814], [5.911, 7.339, 5.514], [10.114, 0.444, 3.218], [10.265, 3.523, 2.783], [3.523, 4.636, 10.444], [2.974, 7.432, 6.154], [9.627, 6.6, 7.534], [9.388, 0.846, 8.466], [5.149, 7.152, 3.214], [9.001, 8.57, 4.546]], "N": [[1.233, 9.182, 4.982], [3.193, 7.423, 1.067], [6.391, 6.562, 2.717], [6.115, 3.511, 2.891], [0.869, 9.381, 7.606], [3.96, 1.702, 2.281], [9.179, 2.547, 0.303], [1.457, 4.411, 8.744], [8.244, 4.885, 1.472], [6.477, 0.771, 2.025], [8.145, 10.185, 0.219], [8.882, 8.029, 1.787], [5.595, 0.112, 9.568], [10.304, 8.313, 9.979], [0.346, 4.076, 6.369], [5.298, 0.223, 4.562], [2.966, 1.464, 4.835], [9.652, 6.023, 3.437], [3.374, 9.556, 2.867], [3.292, 8.828, 9.083], [7.563, 4.609, 4.518], [0.646, 5.68, 0.859], [3.96, 0.553, 7.325], [5.931, 8.76, 1.263], [1.473, 2.92, 0.738], [7.661, 1.61, 4.463], [2.979, 3.249, 6.637], [1.322, 1.634, 7.48], [9.941, 0.579, 5.773], [1.665, 7.032, 9.279], [5.342, 2.747, 5.511], [1.107, 7.736, 2.79]], "Si": [[0.007, 2.44, 1.421], [1.983, 6.523, 1.937], [1.885, 5.931, 7.953], [1.712, 4.354, 10.444], [7.049, 4.964, 2.815], [3.313, 7.329, 9.868], [3.669, 3.143, 5.087], [6.813, 0.232, 3.727], [9.404, 1.623, 4.494], [10.256, 9.876, 4.646], [9.463, 9.149, 0.622], [9.847, 5.113, 2.036], [5.575, 2.251, 1.866], [6.464, 10.265, 0.576], [1.352, 8.942, 9.23], [0.129, 6.695, 9.98], [8.147, 3.947, 10.529], [9.252, 4.938, 4.711], [9.903, 7.648, 3.161], [2.755, 1.48, 6.577], [3.853, 0.553, 3.607], [2.99, 2.045, 0.861], [3.908, 10.428, 9.074], [7.189, 8.038, 2.313], [4.371, 8.326, 2.013], [1.456, 3.349, 7.395], [5.295, 1.003, 6.17], [2.29, 8.582, 3.8], [6.502, 0.308, 8.028], [1.299, 8.204, 6.393], [9.199, 0.929, 10.261], [0.154, 0.431, 7.293], [6.692, 3.082, 4.492]]}}, "structure_relaxed_by_dft": {"cubic_cell_side_angstrom": 10.531, "positions_angstrom": {"C": [[9.91, 3.387, 4.064], [4.994, 5.337, 8.598], [5.974, 6.552, 6.68], [8.076, 0.693, 8.079], [7.309, 5.2, 8.252], [6.409, 3.686, 9.982], [7.512, 8.959, 3.989], [10.453, 5.242, 6.127], [8.489, 5.041, 9.054], [0.449, 6.521, 6.813], [9.555, 5.841, 8.748], [7.234, 6.251, 7.259], [4.07, 5.643, 9.622], [4.838, 7.306, 4.522], [2.651, 0.527, 10.346], [7.05, 8.058, 5.144], [5.454, 3.097, 0.219], [1.478, 10.345, 10.416], [4.798, 6.075, 7.358], [3.081, 4.389, 3.835], [8.304, 7.776, 5.676], [6.161, 4.601, 8.824], [3.477, 6.443, 7.076], [3.508, 7.679, 4.886], [2.606, 5.194, 3.034], [4.04, 3.344, 0.141], [0.056, 0.747, 1.954], [0.225, 10.48, 0.717], [8.445, 6.878, 6.788], [5.905, 7.348, 5.507], [10.111, 0.458, 3.19], [10.29, 3.543, 2.777], [3.534, 4.612, 10.458], [3.001, 7.41, 6.13], [9.64, 6.536, 7.502], [9.326, 0.695, 8.429], [5.144, 7.124, 3.196], [9.004, 8.579, 4.564]], "N": [[1.24, 9.174, 4.97], [3.177, 7.424, 1.066], [6.404, 6.57, 2.702], [6.103, 3.537, 2.905], [0.909, 9.334, 7.576], [3.95, 1.702, 2.3], [9.198, 2.548, 0.28], [1.471, 4.413, 8.753], [8.24, 4.882, 1.463], [6.471, 0.79, 2.076], [8.147, 10.228, 0.256], [8.872, 8.024, 1.776], [5.594, 0.205, 9.633], [10.258, 8.287, 9.947], [0.209, 4.019, 6.456], [5.322, 0.285, 4.633], [2.95, 1.457, 4.86], [9.656, 6.042, 3.451], [3.4, 9.572, 2.873], [3.377, 8.791, 9.064], [7.577, 4.633, 4.508], [0.641, 5.681, 0.847], [3.971, 0.56, 7.351], [5.925, 8.79, 1.284], [1.471, 2.896, 0.734], [7.676, 1.662, 4.481], [2.901, 3.236, 6.64], [1.296, 1.592, 7.564], [10.026, 0.62, 5.742], [1.668, 7.048, 9.279], [5.301, 2.811, 5.496], [1.102, 7.75, 2.779]], "Si": [[10.528, 2.448, 1.439], [1.957, 6.53, 1.916], [1.91, 5.926, 7.955], [1.731, 4.333, 10.446], [7.056, 4.976, 2.812], [3.35, 7.312, 9.869], [3.616, 3.139, 5.1], [6.826, 0.269, 3.773], [9.431, 1.679, 4.491], [10.263, 9.888, 4.633], [9.448, 9.134, 0.605], [9.834, 5.117, 2.056], [5.57, 2.274, 1.895], [6.466, 10.305, 0.613], [1.333, 8.891, 9.212], [0.098, 6.671, 9.942], [8.148, 3.931, 10.521], [9.263, 4.96, 4.736], [9.896, 7.663, 3.161], [2.724, 1.456, 6.616], [3.871, 0.563, 3.653], [2.982, 2.017, 0.864], [3.941, 10.397, 9.076], [7.198, 8.056, 2.323], [4.371, 8.326, 2.006], [1.382, 3.316, 7.422], [5.335, 1.13, 6.247], [2.292, 8.597, 3.781], [6.412, 1.169, 8.355], [1.305, 8.158, 6.361], [9.241, 0.925, 10.231], [0.152, 0.363, 7.301], [6.686, 3.131, 4.506]]}}, "run_times": ["melt and quenches on learned NEPs in LAMMPS, and an anneal on PET-MAD-S 1.6, 6 runs (97 to 103 atoms): 3,397 to 5,916 s each on 4 vCPUs (AMD EPYC).", "r²SCAN+rVV10 relaxation in VASP, 6 runs (97 to 103 atoms): 253 to 1,750 s each on 16 vCPUs (AMD EPYC, Intel Xeon).", "r²SCAN response to a field in VASP, with no result, 3 runs: 46 to 92 s each on 16 vCPUs (AMD EPYC, Intel Xeon).", "r²SCAN+rVV10 elastic constants in VASP, 6 runs (97 to 103 atoms): 630 to 2,008 s each on 16 vCPUs (AMD EPYC, Intel Xeon).", "HSE06 levels in VASP, 4 runs (97 to 103 atoms): 79 to 771 s each on 16 vCPUs (AMD EPYC, Intel Xeon).", "r²SCAN optical spectrum in VASP, 4 runs (97 to 103 atoms): 459 to 1,199 s each on 16 vCPUs (AMD EPYC).", "r²SCAN response to a field in VASP (103 atoms): 1,562 s on 16 vCPUs (Intel Xeon).", "a step, with no result: 12,574 s on 16 vCPUs (AMD EPYC).", "r²SCAN+rVV10 force constants in VASP (103 atoms): 668 s on 16 vCPUs (AMD EPYC)."]}